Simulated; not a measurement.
{"formula": "CaTi2F10", "space_group": "C2", "property": "elastic stiffness", "method": {"name": "r²SCAN, from the stresses under small strains with the atoms relaxed, at 0 K", "program": "dft", "known_error": "In our tests of r²SCAN on semiconductors and insulators without moments, the bulk modulus was typically 6% from the measured one (167 crystals), and the shear modulus 4%, mostly too high (57)."}, "notes": ["The remaining notes are on the crystal's structure and ground state.", "The gap of a halide in r²SCAN is typically 25 to 35% too narrow, by our tests."], "caution": "Some of these results are doubtful; see the notes after them.", "structure": {"cell": {"a": 9.067, "b": 6.547, "c": 7.738, "beta": 117.09}, "sites": [["Ca", "2a", 0, 0, 0], ["Ti", "4c", 0.0096, 0.4609, 0.258], ["F", "2a", 0, 0.3993, 0], ["F", "2b", 0, 0.5029, 0.5], ["F", "4c", 0.0189, 0.7309, 0.1954], ["F", "4c", 0.0181, 0.181, 0.7515], ["F", "4c", 0.2275, 0.44, 0.3844], ["F", "4c", 0.2238, 0.4902, 0.862]], "relaxed_in": "r²SCAN", "starting_structure": "a calculated one from the Materials Project"}, "values": {"bulk_modulus_GPa": null, "shear_modulus_GPa": null, "young_modulus_GPa": null, "poisson_ratio": null, "elastically_stable": null, "elastic_constants_GPa": null, "density_g_per_cm3": 2.65}, "ground_state": {"method": "r²SCAN", "program": "dft", "energy_above_hull_meV_per_atom": 38, "magnetic_order": "none"}, "notes_on_the_results": {"notes": ["A strain of about 1% moves atoms by up to 0.27 Å, too far for the stresses to be taken as linear in it, so there are no reliable elastic constants. The crystal is very soft along that motion, or unstable. Atoms of the site F6, counting that element's sites in the structure's order, move furthest, one of them roughly along b, under the strain ε₅ = −1.5%, ε₆ = +1.5% (x along a and y in the plane of a and b).", "A linear fit to the stresses all the same gives, in GPa, C₁₁ = 37.5, C₁₂ = −2.5, C₁₃ = 17.5, C₂₂ = 40.4, C₂₃ = 10.2, C₃₃ = 80.2, C₄₄ = 4.5, C₅₅ = 21.9, C₆₆ = 3.6, C₁₅ = 2.6, C₂₅ = −6.2, C₃₅ = −28.4, C₄₆ = −6.6 (atoms relaxed under strains of about 1%, x along a and y in the plane of a and b). By those the crystal would be mechanically unstable, but such a fit can't show that it is. These numbers may be far off, and don't count as results.", "The remaining notes are on the crystal's structure and ground state.", "The crystal lies 38 meV per atom above another structure of this formula, one from our own calculations in space group Pban."]}, "run_times": {"this_property": ["r²SCAN relaxation in a fixed cell for the elastic constants, 8 runs (13 atoms, 100 k-points): from 14 s (5 steps) to 41 s (10 steps) on 16 vCPUs (AMD EPYC), summing to 3.7 min."]}}